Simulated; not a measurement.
{"formula": "Cu2MgSnTe4", "space_group": "I-42m", "property": "point defect", "of": {"defect": "Te vacancy"}, "method": {"name": "HSE06 supercell at one k-point, with the atoms held where r²SCAN+rVV10 left them after a search in PBEsol, and corrected for its size", "program": "VASP 6.6.1, with our DFT code for the band gap and the permittivities, and pydefect 0.10.1 for the correction", "known_error": "Seven anion vacancies' levels were 0.5 eV from measured ones on average."}, "notes": ["The remaining notes are on the crystal's structure and ground state.", "The ground state's two gaps alone don't show whether spin–orbit coupling has inverted the bands.", "r²SCAN+rVV10 puts Cu's and Ag's filled d levels too high, so such a compound's gap is typically 0.6 to 1.1 eV too narrow, and can close.", "With spin–orbit coupling a gap in r²SCAN+rVV10 is usually too narrow, unless the bands are inverted, so it needn't be nearer the real one than the gap without."], "caution": "Some of these results are doubtful; see the notes after them.", "values": {"host_band_gap_eV": 0.93, "stable_charges": [0], "further_charges_may_be_stable": true, "transition_levels": []}, "structure": {"cell": {"a": 6.197, "c": 12.299}, "sites": [["Cu", "4d", 0, 0.5, 0.25], ["Mg", "2a", 0, 0, 0], ["Sn", "2b", 0, 0, 0.5], ["Te", "8i", 0.2497, 0.2497, 0.1405]], "relaxed_in": "r²SCAN+rVV10", "starting_structure": "a calculated one from the Open Quantum Materials Database"}, "ground_state": {"method": "r²SCAN+rVV10", "program": "our DFT code", "energy_above_hull_meV_per_atom": 28, "magnetic_order": "none"}, "notes_on_the_results": {"notes": ["Charges from +2 to 0 were calculated, in a supercell of 48 atoms whose images lie 11.6 Å apart. There, at one mean-value k-point, away from Γ, VASP relaxed six defect structures with PBEsol, and then, with r²SCAN+rVV10, the best at each charge that the defect held. A relaxation stops, often at its first step in the second functional, once it is predicted to gain under 4 meV more in the first or 8 meV in the second, and that gain is counted. One that runs out of steps may have up to 50 meV left. The size correction (after Kumagai and Oba) uses a static permittivity of 11.1 to 12.1 by axis, from our DFT code's perturbation theory with r²SCAN. That functional gives this crystal a direct gap of only 0.41 eV, so the permittivity is a rough one, from a coarse k-mesh that avoids the points of high symmetry.", "VASP then ran HSE06 on one of the defect's structures and on the perfect cell, with the atoms held. Those are the states that were stable in r²SCAN or might become so, and the hybrid hasn't tested any other charge. The valence-band top is the perfect cell's highest level, moved by r²SCAN's step from its k-point to the true top, and the gap of 0.9 eV is HSE06's by our DFT code. These values leave out spin–orbit coupling, which narrows the ground state's gap by 0.16 eV.", "The defect is neutral at every Fermi level, with no level found in the gap. No positive state was found to be stable in the gap. No negative state was found to be stable in the gap.", "Counting from the valence-band top, the study from r²SCAN+rVV10's energies, in the same gap, has no level in the gap.", "At a charge of 0, its 2 nearest Cu (at first 2.57 Å away) move about 0.65 Å outwards, its nearest Mg (at first 2.79 Å away) moves about 0.2 Å inwards, and its nearest Sn (at first 2.79 Å away) moves about 0.6 Å inwards.", "No run was made at a negative charge, since the search stops where PBEsol shows no level of the defect's own for more electrons, so such a state isn't ruled out."]}, "run_times": {"this_property": ["Our DFT code, r²SCAN single point, 2 runs (8 atoms): 11 s (144 k-points) and 16 s (36 k-points) on 4 vCPUs (AMD EPYC).", "Our DFT code, r²SCAN single point with band energies, 3 runs (8 atoms): from 10 s (75 k-points, bands at 4 k-points) to 23 s (5×5×5 k-mesh, bands at 61 k-points) on 4 vCPUs (AMD EPYC), summing to 47 s.", "Our DFT code, HSE06 single point with band energies (8 atoms, 75 k-points, bands at 2 k-points): 76 s on 16 vCPUs (AMD EPYC).", "Our DFT code, HSE06 single point (8 atoms, 75 k-points): 31 s on 16 vCPUs (AMD EPYC).", "Our DFT code, r²SCAN DFPT permittivity and Born charges with their ground state (8 atoms, 32 k-points): 6.8 min on 4 vCPUs (AMD EPYC).", "Our DFT code, r²SCAN DFPT Γ-point phonons with their ground state (8 atoms, 32 k-points): 30 min on 4 vCPUs (AMD EPYC).", "pydefect, finite-size charge corrections, 3 runs: 2 to 3 s each on 4 vCPUs (Intel Xeon), summing to 7 s.", "Its runs, timed or not, include those on the perfect crystal, and the semilocal search for the defect's structures."]}}